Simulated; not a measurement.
{"formula": "Na2WO4", "space_group": "Fd-3m", "property": "relaxed structure and ground state", "method": {"name": "vdW-DF-cx", "program": "VASP 6.6.1", "in_general": "The crystal is relaxed with density functional theory in VASP, a plane-wave PAW code, using vdW-DF-cx, a nonlocal van der Waals functional, with spin. DFT starts from a learned potential's guess (PET-MAD or PET-OMat) where that lies near the starting structure, and from the starting structure too where the guess goes far. A few collinear magnetic orders are tried wherever a moment survives, and the relaxation keeps the starting symmetry unless such an order lowers it. All this is at 0 K, for perfectly ordered crystals, without zero-point energy, spin–orbit coupling or a Hubbard U. VASP gives the energies, forces and stresses, and our own optimiser moves the atoms and the cell, with the stress corrected for the finite cutoff."}, "values": {"volume_Å3_per_atom": 13.75, "density_g_per_cm3": 5.07, "formation_energy_eV_per_atom": -2.215, "band_gap_eV": 5.1, "least_direct_gap_eV": 5.1, "magnetic_order": "none"}, "structure": {"origin_choice": 2, "cell": {"a": 9.165}, "sites": [["Na", "16c", 0, 0, 0], ["W", "8b", 0.375, 0.375, 0.375], ["O", "32e", 0.262, 0.262, 0.262]], "relaxed_in": "vdW-DF-cx", "starting_structure": "a measured one from the Crystallography Open Database", "before_relaxation": {"space_group": "Fd-3m", "origin_choice": 2, "cell": {"a": 9.13}, "sites": [["Na", "16c", 0, 0, 0], ["W", "8b", 0.375, 0.375, 0.375], ["O", "32e", 0.2622, 0.2622, 0.2622]]}}, "measured": ["Measured at 298 K: a = 9.130 Å (Fortes, Acta Crystallographica E, 2015; COD 2240656). The relaxed volume is 1.1% larger. In the measured cell, the relaxed fractional coordinates put every atom within 0.01 Å of its measured place."], "notes_on_the_results": {"notes": ["Relaxed Na₂WO₄: space group Fd-3m, 14 atoms in the primitive cell, 13.75 Å³ per atom, 5.07 g/cm³", "Neighbours: Na has 6 O at 2.41 Å [NaO₆ octahedron, angles 85 to 95°]. W has 4 O at 1.79 Å [WO₄ tetrahedron]. O has 1 W at 1.79 Å and 3 Na at 2.41 Å. The shortest Na–Na distance is 3.24 Å, Na–W 3.80 Å and W–W 3.97 Å.", "Formation energy: −2.215 eV per atom, from bcc Na (space group Im-3m), bcc W (space group Im-3m) and O₂ molecules.", "Magnetism: no moments survive from a start with parallel spins.", "Band gap (vdW-DF-cx): 5.10 eV, direct, at Γ."]}, "run_times": {"this_calculation": ["VASP, vdW-DF-cx single point, 2 runs (14 atoms): 31 s (3×3×3 k-mesh, spin-polarised, light settings) and 60 s (5×5×5 k-mesh) on 16 vCPUs.", "The learned potential PET-OMat, finite-difference Hessian to precondition DFT's relaxation (14 atoms): 9 s on 4 vCPUs (AMD EPYC).", "VASP, vdW-DF-cx relaxation (14 atoms, 3×3×3 k-mesh, 3 steps): 72 s on 16 vCPUs (Intel Xeon).", "VASP, vdW-DF-cx single point with band energies (14 atoms, 4×4×4 k-mesh, bands at 34 k-points): 1.9 min on 16 vCPUs (AMD EPYC).", "Together these used 74 vCPU-minutes."]}}